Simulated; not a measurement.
{"material": "amorphous Ti₃₈Al₃₁Nb₃₁ oxide", "family": "optical oxide films and glasses", "design": {"base": "Nb", "second": "Ti", "second_percent": 38, "third": "Al", "third_percent": 31, "fourth": null, "fourth_percent": 0}, "nominal_atomic_percent": {"Al": 10.33, "Nb": 10.33, "O": 66.67, "Ti": 12.67}, "method": "One cell of this glass, which learned potentials quenched from the melt and DFT then relaxed. One cell's values scatter about the glass's. Springs kept the hot anions from pairing. So fast a quench leaves more disorder than a real glass has, and the composition may really crystallise or unmix. VASP then calculated the cells in r²SCAN+rVV10 at one k-point, without spin. A cell counts as relaxed if no force is over 0.15 eV/Å. A learned potential proposes how the ions follow a strain or a field, and directions in which it slides are pinned. That can leave one cell's modulus a fifth too high. The moduli are Voigt's averages, an upper bound. Neighbours are counted within 1.32 times the cation's usual distance to its three nearest anions, and their means are over the cations. The mean bond length averages each kind of bond's median. The formation energy is from the elements' crystals and molecules, whose runs had their own cutoff and k-meshes, with no correction. The electrons' responses are plain r²SCAN's. The spectrum is of independent electrons on a finer mesh, with the empty bands raised by HSE06's shift. Tauc's line is fitted where α is 30,000 to 200,000 per cm, and no gap is given where it ends well below the cells' lowest transitions. The index is at 633 nm, from ε∞ in a finite field, with that spectrum's dispersion.", "check_against_measurements": {"summary": "Against measurements on dense films and bulk glasses of oxides and oxynitrides, this method's mean error, and its root-mean-square error in a change, were: density 1% low and 5% (45 cases); Young's modulus 18% low and 21% (29 cases); index 1% high and 3% (34 cases); dielectric constant κ 3% low and 37% (76 cases); Tauc gap 13% low and 23% (31 cases, and 1 with no value). Over amorphous materials of all sorts, they were 1% high and 2% for 50 bond lengths, and 1% high and 13% for 53 coordination numbers. No formation energy or thermal conductivity was compared.", "properties": {"density": {"bar": "met", "least_change_taken_as_resolved": "12%"}, "Young's modulus": {"bar": "missed, with an error in a change of 21% (23% among films), against a bar of 11% and 64% for predicting no change", "least_change_taken_as_resolved": "26%"}, "refractive index": {"bar": "missed, with an error in a change of 4.1% among films, against a bar of 3.5% and 19% for predicting no change", "least_change_taken_as_resolved": "7%"}, "dielectric constant κ": {"bar": "missed, with an error in a change of 37% (45% among films), against a bar of 15% and 90% for predicting no change", "least_change_taken_as_resolved": "57%"}, "Tauc gap": {"bar": "missed, with an error in a change of 23%, against a bar of 9% and 39% for predicting no change", "least_change_taken_as_resolved": "26%"}, "mean bond length": {"bar": "missed, with an error in a change of 2.7% among films, against a bar of 2% and 22% for predicting no change", "least_change_taken_as_resolved": "4%"}, "mean coordination number": {"bar": "missed, with an error in a change of 13% (15% among films), against a bar of 10% and 69% for predicting no change", "least_change_taken_as_resolved": "17%"}}}, "atoms_in_the_cell": {"Al": 10, "Nb": 10, "O": 64, "Ti": 12}, "density_g_per_cm3": 3.967, "youngs_modulus_gpa": 121.111, "mean_coordination": 5.344, "mean_bond_length_angstrom": 1.913, "formation_energy_ev_per_atom": -3.096, "static_dielectric_constant": 19.53, "refractive_index": 2.119, "tauc_gap_ev": 4.26, "bulk_modulus_gpa": 91.861, "shear_modulus_gpa": 47.299, "electronic_dielectric_constant": 4.276, "hse06_gap_between_levels_at_gamma_ev": 4.018, "failures": [], "structure_from_the_learned_potential": {"cubic_cell_side_angstrom": 10.55, "positions_angstrom": {"Al": [[3.444, 0.936, 3.997], [3.431, 4.139, 8.875], [4.388, 1.363, 7.028], [2.017, 10.35, 8.602], [1.478, 5.214, 2.72], [6.66, 4.472, 4.213], [1.595, 3.603, 0.151], [1.051, 4.549, 7.429], [9.34, 8.186, 4.268], [8.331, 1.525, 4.073]], "Nb": [[10.322, 8.117, 7.174], [7.099, 6.986, 6.144], [3.702, 3.866, 5.831], [5.185, 9.218, 7.782], [9.423, 0.989, 9.839], [3.514, 10.318, 1.116], [1.835, 8.593, 3.993], [7.513, 3.638, 1.529], [6.352, 9.58, 3.268], [8.466, 3.546, 6.935]], "O": [[2.954, 0.333, 10.026], [3.384, 3.54, 0.041], [5.342, 9.648, 1.467], [0.841, 2.207, 0.908], [9.374, 2.596, 5.455], [1.747, 1.772, 3.64], [8.347, 5.058, 0.539], [3.425, 8.37, 0.529], [3.477, 10.493, 7.536], [5.895, 0.531, 7.445], [0.409, 8.083, 5.17], [7.028, 6.467, 7.95], [3.448, 5.344, 4.721], [5.093, 10.498, 4.183], [2.48, 10.129, 4.676], [3.845, 8.118, 3.509], [4.856, 5.197, 9.034], [9.564, 9.784, 6.807], [9.288, 7.651, 8.626], [7.659, 0.761, 5.522], [7.629, 0.253, 2.909], [3.873, 8.037, 8.302], [5.846, 8.925, 9.561], [0.727, 8.001, 0.363], [6.383, 7.638, 2.251], [4.016, 2.912, 7.708], [8.656, 1.712, 7.999], [2.363, 6.343, 9.439], [5.336, 8.06, 6.164], [1.592, 3.792, 8.935], [8.512, 8.256, 0.515], [9.897, 1.652, 3.256], [1.406, 8.757, 8.013], [7.547, 8.575, 4.475], [5.473, 3.804, 5.477], [1.207, 5.155, 0.948], [10.003, 10.528, 0.903], [3.01, 5.142, 7.286], [10.437, 9.392, 3.271], [3.765, 1.893, 5.437], [6.652, 6.773, 10.46], [2.878, 4.145, 2.616], [9.846, 4.327, 7.716], [9.301, 7.329, 2.667], [0.767, 6.338, 7.244], [0.28, 4.416, 3.68], [3.845, 1.201, 2.251], [5.618, 4.034, 2.728], [6.064, 3.831, 0.335], [1.676, 6.975, 2.731], [8.309, 10.168, 9.366], [7.08, 3.756, 8.207], [7.209, 8.877, 7.43], [1.922, 9.923, 2.109], [7.578, 2.958, 3.448], [2.76, 7.61, 5.785], [1.493, 3.507, 5.996], [4.182, 6.16, 1.156], [7.773, 4.872, 5.729], [7.668, 5.297, 2.86], [8.464, 2.299, 0.469], [6.006, 6.21, 4.734], [8.945, 7.212, 5.873], [0.502, 0.686, 8.951]], "Ti": [[4.242, 7.044, 4.836], [7.93, 0.192, 7.137], [0.464, 2.893, 4.523], [7.907, 6.607, 1.639], [2.508, 7.017, 7.656], [10.083, 8.722, 1.448], [6.507, 5.033, 9.369], [0.651, 0.988, 2.231], [4.273, 4.322, 1.556], [5.21, 7.743, 0.777], [2.151, 6.865, 0.555], [7.668, 8.163, 9.359]]}}, "structure_relaxed_by_dft": {"cubic_cell_side_angstrom": 10.54, "positions_angstrom": {"Al": [[3.452, 0.939, 3.993], [3.415, 4.116, 8.858], [4.375, 1.356, 7.026], [2.014, 10.332, 8.575], [1.484, 5.213, 2.718], [6.633, 4.452, 4.213], [1.589, 3.605, 0.147], [1.025, 4.545, 7.411], [9.334, 8.165, 4.28], [8.329, 1.531, 4.077]], "Nb": [[10.297, 8.086, 7.169], [7.079, 6.973, 6.106], [3.681, 3.871, 5.819], [5.2, 9.202, 7.769], [9.449, 1.027, 9.864], [3.5, 10.276, 1.106], [1.835, 8.589, 4.005], [7.514, 3.658, 1.539], [6.348, 9.582, 3.259], [8.438, 3.533, 6.929]], "O": [[2.956, 0.295, 10.0], [3.377, 3.518, 0.03], [5.328, 9.633, 1.472], [0.811, 2.206, 0.87], [9.383, 2.582, 5.462], [1.747, 1.782, 3.634], [8.463, 5.041, 0.609], [3.428, 8.336, 0.548], [3.464, 10.471, 7.506], [5.882, 0.527, 7.459], [0.402, 8.083, 5.19], [6.898, 6.388, 7.835], [3.425, 5.34, 4.703], [5.078, 10.5, 4.171], [2.461, 10.138, 4.661], [3.843, 8.121, 3.485], [4.799, 5.215, 9.029], [9.546, 9.769, 6.822], [9.206, 7.583, 8.597], [7.646, 0.787, 5.531], [7.611, 0.276, 2.902], [3.869, 8.036, 8.288], [5.849, 8.899, 9.568], [0.731, 8.004, 0.32], [6.419, 7.656, 2.23], [3.995, 2.901, 7.702], [8.661, 1.706, 8.011], [2.369, 6.338, 9.431], [5.322, 8.09, 6.121], [1.576, 3.801, 8.922], [8.55, 8.296, 0.578], [9.889, 1.639, 3.248], [1.388, 8.738, 8.011], [7.551, 8.573, 4.464], [5.462, 3.798, 5.488], [1.214, 5.154, 0.947], [10.007, 10.516, 0.905], [3.001, 5.14, 7.269], [10.413, 9.397, 3.306], [3.761, 1.894, 5.431], [6.726, 6.759, 10.442], [2.874, 4.128, 2.606], [9.812, 4.337, 7.702], [9.345, 7.291, 2.69], [0.766, 6.33, 7.231], [0.272, 4.413, 3.664], [3.793, 1.182, 2.234], [5.61, 3.933, 2.721], [6.09, 3.909, 0.327], [1.671, 6.983, 2.703], [8.309, 10.169, 9.39], [7.048, 3.742, 8.198], [7.195, 8.871, 7.439], [1.881, 9.881, 2.095], [7.617, 2.992, 3.467], [2.747, 7.61, 5.766], [1.48, 3.503, 5.99], [4.225, 6.126, 1.165], [7.763, 4.847, 5.694], [7.578, 5.324, 2.851], [8.469, 2.301, 0.487], [5.97, 6.195, 4.711], [8.942, 7.176, 5.862], [0.513, 0.692, 8.94]], "Ti": [[4.229, 7.05, 4.822], [7.935, 0.189, 7.146], [0.457, 2.893, 4.522], [7.966, 6.589, 1.633], [2.512, 7.006, 7.676], [10.139, 8.723, 1.492], [6.461, 5.075, 9.302], [0.671, 1.005, 2.233], [4.278, 4.292, 1.546], [5.241, 7.7, 0.784], [2.138, 6.877, 0.562], [7.723, 8.286, 9.429]]}}, "run_times": ["melt and quench on the learned potential PET-MAD-S 1.6 (with VASP's single points, to correct its pressure), 6 runs (96 to 99 atoms): 5,397 to 7,299 s each on 4 vCPUs (AMD EPYC).", "r²SCAN+rVV10 relaxation in VASP, 6 runs (96 to 99 atoms): 328 to 7,031 s each on 16 vCPUs (AMD EPYC, Intel Xeon).", "r²SCAN response to a field in VASP, 4 runs (96 to 99 atoms): 1,246 to 2,293 s each on 16 vCPUs (AMD EPYC, Intel Xeon).", "r²SCAN+rVV10 force constants in VASP, 4 runs (96 to 99 atoms): 734 to 911 s each on 16 vCPUs (AMD EPYC, Intel Xeon).", "r²SCAN+rVV10 elastic constants in VASP, 6 runs (96 to 99 atoms): 811 to 1,791 s each on 16 vCPUs (AMD EPYC, Intel Xeon).", "HSE06 levels in VASP, 4 runs (96 to 99 atoms): 226 to 263 s each on 16 vCPUs (AMD EPYC, Intel Xeon).", "r²SCAN optical spectrum in VASP, 4 runs (96 to 99 atoms): 697 to 1,377 s each on 16 vCPUs (AMD EPYC)."]}